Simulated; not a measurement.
{"material": "amorphous SiO₂/largely crystalline HfO₂ with an oxide layer of 75% Zr and 25% Nb", "family": "dipole layers between amorphous silica and largely crystalline hafnia", "design": {"dopant": "Nb", "codopant": "Zr", "share": 75}, "added_cations_1e14_per_cm2": {"Nb": 1.81, "Zr": 5.44}, "method": "Learned potentials made this structure. NEP89 quenched the two films, and PET-MAD relaxed them, and then, with every mass set to 25 u, melted the middle of the stack at 5000 K, held it at 3200 K for 4.5 ps, cooled it to 1400 K in 9 ps and then to 100 K, and relaxed it. r²SCAN at 500 eV (PAW, Γ point, dipole correction) then relaxed it for up to 12 steps, towards 0.12 eV/Å. Atoms tagged 0 stayed where the potentials put them, and those tagged 2 moved as one body. The undoped stacks' and crystalline oxides' values were calculated beforehand in the DFT code, with the same PAW files. A threshold shift is the vacuum step of a blank, which is the same stack with a layer of HfO₂, less this stack's.", "check_against_measurements": "This method missed its check: for six elements, differences between mean shifts were 0.32 V off, where 0.25 was allowed and predicting no change gives 0.44. That supports a large change's direction, and not its size. The other quantities are unchecked. No measured shift was compared for Nb. No measured shift was compared for Zr.", "limits": "There is no silicon channel, gate metal or fixed charge, and the layer was put at the interface by hand. The potentials have no explicit long-range electrostatics. PET-MAD's energies favour large dipoles more than r²SCAN's do, so it probably exaggerates differences between layers. The slab's free faces can set its gap. The melt's height is fixed by an assumed volume for each oxide, which the added thickness mostly repeats.", "note": "This is one small glass. Its step scatters from glass to glass by 0.6 to 1.2 V, depending on the layer, so only the mean of many is a prediction. A state's shares are as the DFT code divides it among the atoms, and another division would give other shares.", "zero_of_the_shifts": "The blank only adds HfO₂ to HfO₂, which should shift nothing, yet its vacuum step lies 0.26 ± 0.05 V from that of the stack with no layer, for an unknown cause. So the zero of these shifts is unsure by about that much, and those from the blank were mostly more negative than the measured ones. This layer's mean shift is negative from the blank and positive from the stack with no layer, so the calculation doesn't show which way it moves a threshold.", "threshold_shift_of_all_cells_V": {"mean": -0.087, "standard_error": 0.065, "cells": 128, "mean_from_the_stack_with_no_layer": 0.178}, "r2SCAN": {"vacuum_step_hafnia_less_silica_eV": -1.927, "slab_gap_eV": 3.842, "highest_filled_state_shares": {"Si": 0.04, "O": 0.95, "Hf": 0.0, "Zr": 0.02, "Nb": 0.0}, "lowest_empty_state_shares": {"Si": 0.0, "O": 0.32, "Hf": 0.05, "Zr": 0.1, "Nb": 0.52}, "threshold_shift_V": 0.384, "largest_force_left_eV_per_angstrom": 0.085, "dopants": {"Nb": {"effective_coordination_number": 4.3, "oxygen_bond_angstrom": 1.884, "share_of_its_oxygens_on_Si": 0.12, "share_of_its_oxygens_on_Hf": 0.25}, "Zr": {"effective_coordination_number": 4.59, "oxygen_bond_angstrom": 2.036, "share_of_its_oxygens_on_Si": 0.18, "share_of_its_oxygens_on_Hf": 0.45}}, "Si_O_Si_bridges": 46, "oxygens_on_one_Si": 5, "O_O_bonds": 0}, "structure_from_the_learned_potentials": {"cell_angstrom": [10.5, 10.5, 29.0], "elements": "Si O Si Si Si O O O O Si O O Si O O O O O Si O O Si O O Si Si O Si O Si O O O O Si O O Si O Si O O O Si Si O Si Si Si O Si O O O Si O O O O O O O O Si O O O O O Si O O Hf O Hf O O O O O O Hf O O O Hf Hf O Hf O O Hf Hf Hf O O Hf O Hf O O Hf Hf Hf O Hf O O O Hf O O Hf Hf Hf O O O O O O Hf O O Hf O O O O O O O O O O Hf O O Hf Hf O O O O O O O Zr O Zr O O Zr Zr O O Nb Zr O O O O O O Zr O O O Nb", "tags": "0000100111000100000111001101100111011011100001101100001110011011110010002212121222122121222221112111211221222211221221211221112222211111121111111111111111111111111111111", "positions_angstrom": [[8.664, 9.329, 6.094], [10.185, 8.838, 6.033], [7.684, 6.596, 5.947], [7.259, 2.282, 8.373], [8.002, 8.7, 11.512], [2.057, 10.131, 6.015], [5.978, 1.662, 7.579], [2.643, 5.38, 10.581], [3.608, 7.754, 11.85], [2.807, 2.397, 8.941], [9.453, 3.037, 5.1], [3.985, 9.291, 7.49], [4.941, 5.082, 6.12], [10.306, 10.466, 9.424], [10.035, 4.465, 7.349], [1.264, 8.725, 8.079], [8.048, 9.364, 7.614], [1.68, 3.224, 8.146], [7.469, 8.053, 8.414], [4.228, 2.243, 12.559], [3.676, 7.345, 9.499], [3.248, 1.083, 13.109], [6.226, 5.941, 5.604], [8.746, 0.332, 5.484], [5.265, 4.42, 9.074], [3.952, 6.31, 10.953], [8.416, 2.32, 7.258], [9.208, 0.751, 10.348], [4.159, 3.224, 9.224], [5.539, 1.998, 6.034], [4.389, 0.881, 5.763], [3.358, 0.73, 14.68], [0.33, 8.059, 10.461], [7.963, 1.43, 9.568], [3.386, 0.126, 6.804], [2.12, 2.075, 10.371], [0.303, 4.893, 9.772], [2.026, 5.938, 5.968], [8.575, 10.221, 11.41], [3.553, 9.228, 11.115], [6.732, 3.693, 8.979], [6.88, 1.986, 5.111], [7.811, 8.13, 5.346], [4.512, 8.522, 8.792], [0.859, 4.606, 8.263], [10.063, 1.872, 11.178], [1.078, 2.24, 11.58], [1.22, 8.806, 6.457], [1.178, 5.121, 11.104], [5.254, 5.489, 10.276], [9.922, 4.499, 5.72], [8.8, 5.603, 5.325], [1.813, 5.718, 7.569], [5.887, 7.891, 8.273], [0.212, 7.791, 12.062], [1.087, 3.815, 12.117], [6.726, 8.676, 12.481], [4.932, 5.23, 7.724], [3.539, 5.602, 5.502], [2.21, 9.739, 10.356], [1.673, 1.395, 12.81], [0.9, 5.006, 5.204], [4.755, 9.556, 10.069], [0.9, 9.262, 9.543], [7.842, 8.125, 9.99], [9.123, 7.827, 12.332], [4.967, 3.49, 5.81], [1.839, 7.519, 5.715], [3.359, 1.739, 20.061], [8.409, 1.913, 5.687], [7.998, 6.759, 7.562], [3.024, 1.074, 8.048], [6.131, 5.244, 22.374], [7.243, 3.494, 22.083], [9.964, 0.067, 19.733], [9.964, 10.492, 21.886], [2.14, 8.972, 16.097], [7.573, 1.745, 23.897], [8.129, 6.693, 18.913], [4.764, 1.742, 23.849], [9.963, 3.487, 21.882], [3.467, 10.492, 23.472], [7.628, 5.032, 16.392], [1.994, 10.491, 22.08], [7.244, 10.497, 22.084], [7.024, 8.559, 18.303], [0.879, 1.742, 22.363], [0.337, 5.29, 20.113], [0.881, 8.742, 22.365], [2.322, 8.743, 23.895], [2.322, 1.744, 23.889], [8.719, 3.492, 23.47], [0.881, 5.24, 22.364], [9.796, 3.214, 19.881], [0.705, 3.435, 18.474], [6.984, 0.18, 14.283], [6.132, 8.746, 22.372], [5.701, 6.949, 18.106], [4.407, 6.994, 19.678], [0.569, 7.011, 18.149], [4.715, 10.495, 21.89], [6.86, 5.23, 18.272], [10.293, 2.838, 16.6], [8.718, 10.494, 23.472], [7.575, 5.243, 23.9], [1.8, 5.227, 18.382], [10.016, 1.743, 23.842], [4.765, 5.243, 23.848], [1.993, 6.992, 22.082], [6.128, 1.745, 22.373], [9.558, 1.614, 18.113], [4.249, 5.494, 12.491], [3.467, 6.991, 23.474], [3.465, 3.492, 23.473], [4.672, 0.084, 19.669], [9.962, 6.991, 21.882], [4.765, 8.742, 23.845], [0.568, 8.736, 20.28], [2.322, 5.242, 23.894], [3.454, 8.924, 19.39], [5.852, 1.827, 20.239], [8.721, 6.992, 23.473], [7.575, 8.748, 23.899], [8.8, 9.071, 19.121], [4.433, 3.512, 19.748], [7.392, 1.761, 16.71], [4.714, 6.992, 21.889], [10.017, 5.24, 23.839], [4.714, 3.492, 21.89], [1.994, 3.494, 22.077], [10.017, 8.737, 23.841], [2.362, 6.664, 14.613], [0.873, 4.666, 16.341], [1.079, 10.392, 18.435], [0.721, 1.704, 20.3], [1.975, 1.703, 18.586], [5.794, 5.264, 20.156], [7.243, 6.996, 22.089], [7.268, 1.906, 18.662], [9.874, 7.162, 19.754], [3.739, 0.86, 17.735], [9.797, 5.514, 14.278], [8.263, 3.878, 18.872], [1.484, 1.89, 16.454], [9.152, 2.878, 14.973], [3.145, 3.506, 17.968], [5.812, 3.438, 18.246], [1.952, 8.563, 17.975], [3.083, 6.791, 18.043], [7.249, 2.06, 14.872], [6.341, 0.005, 18.49], [3.619, 10.119, 12.487], [2.732, 8.583, 14.276], [1.338, 5.089, 14.42], [4.775, 8.616, 14.646], [3.197, 5.196, 19.947], [6.551, 8.827, 14.466], [3.599, 2.147, 16.112], [2.964, 3.769, 14.646], [7.15, 8.714, 16.31], [1.095, 8.681, 13.053], [5.856, 8.639, 20.172], [8.555, 1.573, 20.281], [7.202, 6.888, 14.328], [4.694, 3.929, 13.498], [5.305, 2.743, 15.244], [6.878, 3.995, 13.68], [0.73, 6.225, 12.207], [8.004, 5.292, 14.595]]}, "structure_after_r2SCAN": {"cell_angstrom": [10.5, 10.5, 29.0], "elements": "Si O Si Si Si O O O O Si O O Si O O O O O Si O O Si O O Si Si O Si O Si O O O O Si O O Si O Si O O O Si Si O Si Si Si O Si O O O Si O O O O O O O O Si O O O O O Si O O Hf O Hf O O O O O O Hf O O O Hf Hf O Hf O O Hf Hf Hf O O Hf O Hf O O Hf Hf Hf O Hf O O O Hf O O Hf Hf Hf O O O O O O Hf O O Hf O O O O O O O O O O Hf O O Hf Hf O O O O O O O Zr O Zr O O Zr Zr O O Nb Zr O O O O O O Zr O O O Nb", "tags": "0000100111000100000111001101100111011011100001101100001110011011110010002212121222122121222221112111211221222211221221211221112222211111121111111111111111111111111111111", "positions_angstrom": [[8.664, 9.329, 6.094], [10.185, 8.838, 6.033], [7.684, 6.596, 5.947], [7.259, 2.282, 8.373], [7.941, 8.662, 11.499], [2.057, 10.131, 6.015], [5.978, 1.662, 7.579], [2.558, 5.381, 10.507], [3.531, 7.7, 11.824], [2.801, 2.391, 8.938], [9.453, 3.037, 5.1], [3.985, 9.291, 7.49], [4.941, 5.082, 6.12], [10.242, 10.413, 9.428], [10.035, 4.465, 7.349], [1.264, 8.725, 8.079], [8.048, 9.364, 7.614], [1.68, 3.224, 8.146], [7.469, 8.053, 8.414], [4.102, 2.154, 12.549], [3.658, 7.34, 9.473], [3.126, 0.99, 13.096], [6.226, 5.941, 5.604], [8.746, 0.332, 5.484], [5.257, 4.411, 9.07], [3.882, 6.28, 10.914], [8.416, 2.32, 7.258], [9.15, 0.709, 10.342], [4.156, 3.209, 9.231], [5.539, 1.998, 6.034], [4.389, 0.881, 5.763], [3.181, 0.654, 14.671], [0.28, 7.997, 10.416], [7.916, 1.399, 9.566], [3.386, 0.126, 6.804], [2.092, 2.051, 10.355], [0.241, 4.857, 9.754], [2.026, 5.938, 5.968], [8.502, 10.193, 11.416], [3.493, 9.177, 11.102], [6.73, 3.693, 8.982], [6.88, 1.986, 5.111], [7.811, 8.13, 5.346], [4.512, 8.522, 8.792], [0.859, 4.606, 8.263], [10.008, 1.849, 11.139], [1.025, 2.199, 11.54], [1.22, 8.806, 6.457], [1.118, 5.089, 11.077], [5.209, 5.471, 10.28], [9.922, 4.499, 5.72], [8.8, 5.603, 5.325], [1.813, 5.718, 7.569], [5.887, 7.891, 8.273], [0.138, 7.745, 12.014], [1.043, 3.775, 12.086], [6.627, 8.565, 12.407], [4.932, 5.23, 7.724], [3.539, 5.602, 5.502], [2.146, 9.711, 10.37], [1.562, 1.318, 12.767], [0.9, 5.006, 5.204], [4.709, 9.541, 10.082], [0.855, 9.228, 9.537], [7.845, 8.1, 9.977], [9.06, 7.798, 12.317], [4.967, 3.49, 5.81], [1.839, 7.519, 5.715], [2.953, 1.626, 19.96], [8.409, 1.913, 5.687], [7.998, 6.759, 7.562], [3.024, 1.074, 8.048], [5.705, 5.11, 22.232], [6.816, 3.361, 21.941], [9.572, -0.059, 19.582], [9.538, 10.358, 21.744], [1.905, 8.893, 16.047], [7.147, 1.612, 23.755], [7.713, 6.559, 18.828], [4.338, 1.608, 23.707], [9.537, 3.354, 21.74], [3.04, 10.358, 23.33], [7.383, 4.909, 16.296], [1.568, 10.357, 21.938], [6.818, 10.363, 21.942], [6.658, 8.418, 18.181], [0.453, 1.608, 22.221], [-0.062, 5.164, 19.982], [0.455, 8.608, 22.223], [1.896, 8.609, 23.753], [1.896, 1.61, 23.746], [8.293, 3.358, 23.328], [0.455, 5.107, 22.222], [9.404, 3.09, 19.732], [0.346, 3.323, 18.353], [6.733, 0.017, 14.206], [5.706, 8.612, 22.23], [5.313, 6.814, 17.948], [4.029, 6.863, 19.54], [0.168, 6.882, 18.01], [4.289, 10.361, 21.747], [6.484, 5.101, 18.114], [10.015, 2.739, 16.466], [8.292, 10.36, 23.33], [7.149, 5.109, 23.758], [1.412, 5.122, 18.264], [9.59, 1.609, 23.7], [4.339, 5.109, 23.706], [1.567, 6.858, 21.94], [5.702, 1.611, 22.231], [9.226, 1.545, 17.973], [4.094, 5.423, 12.44], [3.041, 6.857, 23.332], [3.038, 3.358, 23.33], [4.277, -0.041, 19.526], [9.536, 6.857, 21.74], [4.339, 8.608, 23.703], [0.186, 8.606, 20.132], [1.896, 5.108, 23.752], [3.056, 8.795, 19.295], [5.453, 1.71, 20.092], [8.295, 6.858, 23.331], [7.149, 8.614, 23.757], [8.44, 8.925, 18.968], [4.051, 3.387, 19.614], [7.064, 1.519, 16.588], [4.288, 6.858, 21.747], [9.591, 5.106, 23.696], [4.288, 3.358, 21.748], [1.568, 3.36, 21.935], [9.591, 8.603, 23.699], [2.161, 6.601, 14.56], [0.602, 4.567, 16.239], [0.69, 10.282, 18.292], [0.32, 1.574, 20.161], [1.594, 1.574, 18.47], [5.399, 5.122, 20.007], [6.817, 6.862, 21.947], [6.872, 1.783, 18.516], [9.476, 7.037, 19.612], [3.403, 0.74, 17.668], [9.604, 5.311, 14.124], [7.836, 3.747, 18.792], [1.192, 1.79, 16.325], [8.803, 2.807, 14.892], [2.787, 3.383, 17.857], [5.418, 3.304, 18.068], [1.56, 8.443, 17.896], [2.693, 6.676, 17.935], [6.944, 1.905, 14.766], [5.967, -0.144, 18.384], [3.539, 10.039, 12.494], [2.581, 8.52, 14.256], [1.157, 5.017, 14.33], [4.609, 8.425, 14.608], [2.805, 5.063, 19.825], [6.378, 8.654, 14.383], [3.344, 2.112, 16.091], [2.746, 3.69, 14.602], [6.966, 8.544, 16.221], [1.003, 8.666, 12.985], [5.455, 8.489, 20.04], [8.163, 1.422, 20.108], [7.063, 6.731, 14.22], [4.491, 3.866, 13.467], [5.056, 2.673, 15.205], [6.641, 3.862, 13.59], [0.652, 6.179, 12.185], [7.821, 5.108, 14.493]]}, "run_times": ["melt and quench of 2 cells with the learned potential PET-MAD, 64 runs (169 atoms): 2,537 to 5,374 s each on 4 vCPUs (AMD EPYC, Intel Xeon).", "r²SCAN relaxation, 128 runs (169 atoms): 93 to 1,081 s each on 16 vCPUs (AMD EPYC, Intel Xeon).", "HSE06 single point, 4 runs (169 atoms): 486 to 819 s each on 16 vCPUs (AMD EPYC, Intel Xeon)."]}